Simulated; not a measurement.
{"property": "XPS core-level shifts at a defect", "host": "β-Si₃N₄", "formula": "Si3N4", "space_group": "P6_3/m", "defect": "an interstitial Rh", "symbol": "Rh_i(-3)", "charge": -3, "series": ["Core-level shifts of Rh in β-Si₃N₄", "Core-level shifts of the host's atoms around an interstitial guest in β-Si₃N₄"], "method": "Every value is calculated by DFT, and not measured, in the plane-wave PAW program VASP 6.6.1. The cell has 168 sites, on a lattice from r²SCAN in our DFT code, with one mean-value k-point, a cutoff of 410 eV and the PAW files N, Rh_pv and Si_GW. The start is the lowest state of this charge in an earlier search of many sites, shapes and spins, in r²SCAN and HSE06. Its relaxation is in the meta-GGA r²SCAN, as a closed shell. That state's bonds, charges and core levels are used to choose at most three atoms, within 5.5 Å of the defect. On that structure, r²SCAN, the screened hybrid HSE06 and the GGA PBEsol give each one's binding energy as the difference of two total energies (ΔSCF), without and with a whole core hole. Its electron leaves the cell, the valence electrons relax, and the atoms and the other core electrons are held. The hole has no spin, and there is no spin–orbit coupling. Such an energy holds a constant of the PAW file, so only its shift is given, from a reference in the same supercell. Our own code aligns each cell with the perfect one by its far atoms' core levels, and takes out the potential of a charged defect's images, as Kumagai and Oba's point charges (Phys. Rev. B 89, 195205) in the crystal's calculated static permittivity. Bader charges are from critic2, with the smooth valence density summed in the whole density's basins, so they can differ from all-electron ones. The warm-ups start from neutral atoms' density, which in a charged cell draws a harmless warning from VASP's mixer (BRMIX).", "definitions": "A positive shift is to a higher binding energy. It's that between two peaks of one sample, with one Fermi level, in the limit of few defects. A defect that moves the Fermi level also moves all the peaks together, which isn't counted. A charged defect's own potential is counted, with no screening by free carriers or by a nearby defect of the other sign. The initial-state part is from the Kohn–Sham core level in the ground state, and the screening part is the rest, which is negative where the electrons screen the hole better than at the reference. The final state is the one that an SCF with a closed shell reached, and there are no satellites, widths or intensities. Few atoms lie beside a dilute defect, so a shift doesn't show that its peak could be seen. A small v is a vacancy.", "lab_check": "This method missed its lab check, whose mark was a mean miss of 25%. On 36 shifts of a host's atom with one or two known bonds changed, r²SCAN's mean miss was 0.63 eV, or 56% of the measured shifts' mean size (59% in HSE06 and 52% in PBEsol). Of the 34 that were measured at 0.3 eV or more, it gave 33 the right sign and 1 almost no shift, but it gave the smaller shift of Si–H in silicon the wrong sign. All are lines of O, C, Si, Ge or As, so no metal's line was checked, and none was measured at a lone defect in a bulk crystal. They are of the same bond at a surface, at an interface or in a film, where its strain, screening and charge differ. Our shift was too large in 13 of the 14 where our defect was charged (mostly O–H), and too small in 15 of the 22 where it was neutral. On 6 shifts between two forms of a guest, mostly in heavily doped or implanted samples, r²SCAN's mean miss was 2.55 eV (89%), with every sign right. Most of that miss is from two shifts in SiO₂ between forms of opposite charge, which it made about 2.5 times too large.", "known_error": "In our tests in r²SCAN, a cell about twice as large moved 35 shifts at 16 charged defects by a mean 0.02 eV (1.5% of their mean size) and at most 0.08, and 12 shifts at 6 neutral ones by a mean 0.04 eV (6%) and at most 0.15, at a deep defect in silicon. A cutoff of 600 eV with harder PAW files for the light elements moved 20 shifts by a mean 0.01 eV (0.7%). Like atoms' core levels in the perfect cells differ by up to 0.04 eV, and mostly by under 0.01, so a shift of under 0.1 eV means little. Searching 47 defects again, with three times the random moves, found a state that was over 0.1 eV lower at 5 of their 154 stable charges (3%), all in oxides.", "notes": ["In the search for starts, the same atoms had a lower state as another defect, so this one is metastable.", "In our tests on a few gas molecules, the frozen core of this PAW file for Si made Si 2p shifts about 10% larger than all-electron ΔSCF's in PySCF with bonds to F or Cl, and about 20% with bonds to O."], "lines": [{"line": "Rh 3d", "atom": "Rh1", "which": "the defect's own Rh", "neighbours_in_r²SCAN": "4 Si at 2.32 to 2.46 Å and 7 N at 2.60 to 2.94 Å", "Bader_charge_in_r²SCAN_e": -1.23, "against": "the line of Rh_i(-1) in the same crystal", "shift_eV": {"r²SCAN": 0.63, "HSE06": 0.66, "PBEsol": 0.38}, "agreement_between_methods": "The three methods agree on the sign. They span 0.28 eV, or 50% of their mean size.", "parts_in_r²SCAN_eV": {"initial_state": 0.49, "screening": 0.14}, "alignment_and_images_included_in_r²SCAN_eV": -0.81, "reference_sites_in_r²SCAN": [{"neighbours": "9 N at 2.35 to 2.96 Å and 5 Si at 2.46 to 2.97 Å", "Bader_charge_e": -0.42}]}, {"line": "Si 2p", "atom": "Si4", "which": "the Si whose bonds the defect changes most, or one of several such, which is on or near a site of its own, 2.4 Å from the nearest part of the defect", "neighbours_in_r²SCAN": "4 N at 1.82 to 1.93 Å and 1 Rh at 2.38 Å", "Bader_charge_in_r²SCAN_e": 2.67, "against": "the line of Si in the perfect crystal", "shift_eV": {"r²SCAN": -2.39, "HSE06": -2.39, "PBEsol": -2.26}, "agreement_between_methods": "The three methods agree on the sign. They span 0.13 eV, or 6% of their mean size.", "parts_in_r²SCAN_eV": {"initial_state": -1.8, "screening": -0.59}, "alignment_and_images_included_in_r²SCAN_eV": -1.06, "reference_sites_in_r²SCAN": [{"neighbours": "4 N at 1.73 to 1.74 Å", "Bader_charge_e": 3.08}]}, {"line": "N 1s", "atom": "N8", "which": "the N whose bonds the defect changes most, or one of several such, which is on or near a site of its own, 2.8 Å from the nearest part of the defect", "neighbours_in_r²SCAN": "4 Si at 1.79 to 1.93 Å", "Bader_charge_in_r²SCAN_e": -2.28, "against": "the line of N on the same kind of site in the perfect crystal", "shift_eV": {"r²SCAN": -3.13, "HSE06": -3.16, "PBEsol": -2.94}, "shift_from_the_mean_line_of_all_its_sites_eV": {"r²SCAN": -3.03, "HSE06": -3.06, "PBEsol": -2.84}, "agreement_between_methods": "The three methods agree on the sign. They span 0.22 eV, or 7% of their mean size.", "parts_in_r²SCAN_eV": {"initial_state": -2.43, "screening": -0.7}, "alignment_and_images_included_in_r²SCAN_eV": -1.04, "reference_sites_in_r²SCAN": [{"is_this_atom's": true, "share": 0.75, "neighbours": "3 Si at 1.73 to 1.74 Å", "Bader_charge_e": -2.31, "shift_from_the_mean_eV": 0.1}, {"share": 0.25, "neighbours": "3 Si at 1.73 Å", "Bader_charge_e": -2.31, "shift_from_the_mean_eV": -0.3}]}], "structure_in_r²SCAN": {"shape": "One Rh lies between the sites, with 4 Si at 2.32 to 2.46 Å and 7 N at 2.60 to 2.94 Å. Of the host's other atoms, these have drawn together: Si–N from 3.11 to 1.91 Å.", "largest_force_eV_per_Å": 0.03, "triplet_above_the_closed_shell_at_this_structure_and_k_point_eV": 2.11, "nearest_and_most_shifted_atoms": {"columns": "atom, x, y and z (Å from the defect's middle), Bader charge (e), and initial-state shift (eV; N 1s, Rh 3d and Si 2p) from its own site in the perfect crystal, or for one of the defect's own atoms from its reference", "rows": ["Rh1 0.000 0.000 0.000 -1.23 +0.49", "Si2 1.698 1.586 0.003 +2.88 -2.14", "Si3 1.807 -0.866 1.292 +2.67 -1.81", "Si4 1.808 -0.867 -1.291 +2.67 -1.80", "Si5 -0.150 -2.451 0.002 +2.99 -1.55", "N6 -1.843 -1.828 0.002 -2.29 -1.01", "N7 -1.445 2.290 0.003 -2.31 -0.71", "N8 2.795 0.166 0.001 -2.28 -2.43", "N9 0.660 -2.282 1.555 -2.29 -2.16", "N10 0.660 -2.284 -1.553 -2.29 -2.15", "N11 0.978 2.316 -1.509 -2.29 -1.67", "N12 0.978 2.317 1.515 -2.29 -1.67", "Si13 -2.901 1.315 0.002 +3.07 -0.83", "N14 -2.874 0.360 -1.452 -2.32 -0.93", "N15 -2.875 0.360 1.456 -2.32 -0.93", "Si16 -0.645 2.846 -1.463 +3.07 -1.13", "N17 3.282 2.468 0.006 -2.28 -2.15", "N18 4.877 0.364 -1.520 -2.31 -1.74"]}, "references": {"Rh_i(-1)": "One Rh lies between the sites, with 9 N at 2.35 to 2.96 Å and 3 Si at 2.46 to 2.73 Å."}, "primitive_cell_Å": ["0.0000 0.0000 -2.9061", "3.8027 -6.5865 0.0000", "-7.6055 0.0000 0.0000"], "supercell_matrix": [[0, 2, 1], [0, 1, -1], [-4, -1, 0]], "nearest_image_Å": 13.2}, "run_times": ["r²SCAN relaxation in VASP, with core levels and a triplet's single point, 2 runs (169 atoms): 531 to 783 s each on 16 vCPUs (AMD EPYC).", "r²SCAN relaxation of the perfect cell in VASP, with core levels and Bader charges (168 atoms): 447 s on 16 vCPUs (AMD EPYC).", "r²SCAN single point in VASP, and its Bader charges in critic2, 3 runs (168 to 169 atoms): 225 to 265 s each on 16 vCPUs (AMD EPYC).", "r²SCAN single points without a core hole and with each, in VASP, from a semilocal warm-up, 4 runs (168 to 169 atoms): 382 to 881 s each on 16 vCPUs (AMD EPYC).", "HSE06 single point without a core hole, in VASP, from a semilocal warm-up, 3 runs (168 to 169 atoms): 684 to 1,187 s each on 16 vCPUs (AMD EPYC, Intel Xeon).", "HSE06 single point with a core hole, in VASP, from a semilocal warm-up, 7 runs (168 to 169 atoms): 640 to 1,419 s each on 16 vCPUs (AMD EPYC, Intel Xeon).", "PBEsol single points without a core hole and with each, in VASP, from a semilocal warm-up, 4 runs (168 to 169 atoms): 148 to 479 s each on 16 vCPUs (AMD EPYC, Intel Xeon).", "PBEsol single point without a core hole, in VASP, from a semilocal warm-up (168 atoms): 168 s on 16 vCPUs (AMD EPYC)."]}